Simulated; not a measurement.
{"material": "amorphous Al₄₆Hf₃₂Si₂₂ oxide", "nominal_atomic_percent": {"Al": 16.61, "Hf": 11.55, "O": 63.9, "Si": 7.94}, "how_its_cells_were_made": "The learned potential PET-MAD-S 1.6 cooled 6 melts of about 99 atoms (starting temperature 4000 to 4400 K) at 88 to 97 K/ps, with its pressure corrected to DFT's, to 45% of their starting temperature, and then to 300 K in a few ps. VASP, in r²SCAN+rVV10 without spin, then relaxed each glass's atoms and volume at 0 K. Springs kept the hot anions from pairing. So fast a quench leaves more disorder than a real glass has, and the composition may really crystallise or unmix.", "cell": "Number 4 of 6. One cell's values scatter about the glass's.", "atoms_in_the_cell": {"Al": 16, "Hf": 12, "O": 64, "Si": 8}, "structure": {"method": "A learned potential's quench, last relaxed in r²SCAN+rVV10 by our DFT code.", "cubic_cell_side_angstrom": 10.463, "positions_angstrom": {"Al": [[3.91, 9.68, 7.03], [4.51, 9.74, 4.13], [9.07, 3.19, 3.29], [4.51, 7.09, 4.92], [6.57, 1.44, 9.08], [10.26, 0.9, 2.4], [9.35, 1.61, 7.96], [3.17, 0.07, 1.9], [6.11, 6.36, 7.16], [3.77, 6.18, 9.23], [3.73, 9.05, 9.68], [3.33, 3.74, 0.85], [3.31, 4.63, 6.78], [9.37, 5.93, 4.08], [6.38, 3.85, 5.63], [1.44, 0.19, 4.46]], "Hf": [[3.88, 7.11, 1.81], [6.66, 8.55, 9.67], [2.02, 1.12, 9.85], [5.66, 2.19, 2.87], [9.08, 3.48, 10.43], [1.11, 2.52, 6.16], [9.1, 8.17, 7.27], [7.99, 0.93, 5.52], [9.22, 4.79, 6.85], [6.12, 4.58, 10.45], [0.89, 6.67, 9.08], [0.69, 8.49, 1.8]], "O": [[0.41, 4.9, 0.32], [7.97, 5.09, 0.23], [5.92, 4.87, 4.31], [9.12, 1.23, 9.74], [3.6, 0.11, 0.13], [1.48, 10.43, 6.15], [5.46, 5.77, 8.87], [8.26, 9.25, 5.67], [8.68, 9.01, 9.27], [4.89, 8.02, 0.29], [4.96, 3.13, 1.15], [4.9, 8.94, 8.32], [4.32, 0.81, 6.4], [7.19, 7.58, 7.87], [4.74, 8.09, 3.35], [9.76, 2.55, 1.71], [2.97, 10.44, 3.71], [9.35, 6.68, 5.68], [2.62, 10.03, 8.28], [9.71, 10.23, 7.36], [2.82, 2.84, 7.34], [2.51, 4.22, 5.21], [7.49, 8.7, 3.26], [2.71, 8.78, 1.72], [8.86, 1.4, 3.68], [3.74, 5.38, 0.35], [0.35, 9.88, 3.36], [1.02, 1.9, 4.26], [9.6, 6.27, 8.19], [4.94, 0.42, 2.53], [7.09, 2.86, 10.03], [8.74, 4.29, 4.73], [6.13, 10.08, 4.86], [9.32, 3.44, 8.47], [0.81, 1.45, 8.05], [6.57, 10.43, 10.0], [0.59, 4.33, 6.58], [0.7, 8.29, 7.71], [9.5, 2.14, 6.22], [3.89, 8.69, 5.58], [2.34, 2.96, 10.2], [7.11, 4.9, 6.83], [7.83, 6.18, 3.1], [9.72, 7.42, 2.79], [1.52, 0.81, 1.43], [7.61, 7.74, 0.83], [7.34, 3.61, 2.51], [6.62, 2.28, 4.82], [0.2, 7.68, 0.1], [2.74, 7.57, 9.55], [4.43, 6.07, 6.41], [0.6, 10.05, 9.56], [3.67, 5.89, 3.67], [6.3, 7.38, 5.4], [2.56, 5.45, 8.2], [9.59, 10.01, 1.23], [10.3, 4.83, 2.98], [7.5, 1.34, 7.53], [4.1, 3.03, 3.61], [4.91, 3.51, 6.53], [2.27, 4.14, 2.31], [4.93, 1.97, 8.7], [1.69, 6.58, 2.03], [5.74, 5.67, 1.78]], "Si": [[7.01, 8.71, 4.79], [9.5, 10.14, 10.08], [0.94, 5.15, 1.82], [3.17, 4.33, 3.77], [8.15, 7.62, 2.29], [6.67, 5.07, 2.94], [0.92, 10.05, 7.7], [4.3, 2.16, 7.24]]}}, "density": {"method": "The volume that VASP's r²SCAN+rVV10 gave after the learned potential's quench.", "known_error": "It was 4% from the measured density (root mean square) in 45 oxide glasses and dense films.", "g_per_cm3": 5.54}, "thermal_conductivity": {"method": "Calculated by the harmonic theory of Allen and Feldman, in r²SCAN+rVV10 without spin, by our plane-wave PAW DFT code. That relaxed the cell's atoms again at its volume, to 0.003 eV/Å, and found its force constants by perturbation theory, at 500 eV and Γ. They were interpolated to 4×4×4 wavevectors, with the long-ranged forces of the Born charges. A mode's diffusivity sums its couplings to the others by the heat flux, and we gave that sum's delta function a Gaussian's standard deviation of 1.4 meV, which is four spacings of the lower half of the modes. The modes have Bose–Einstein statistics, and the structure is frozen at every temperature. Anharmonicity, the long free paths of sound waves, any electrons' heat and a film's interfaces are left out.", "known_error": "It usually reads low, and it failed its check on films. For about 55 bulk oxide glasses at room temperature, it gave a median 0.8 of the measured value, and 0.65 to 1.1 for eight in ten. About a quarter of those were measured as diffusivities, which we multiplied by our own heat capacities. For 19 oxide and nitride films the median was 0.8 too, but that range was 0.5 to 1.6, and it predicted the changes between one laboratory's films no better than assuming none. In–Zn and In–Ga–Zn oxides read 0.45 to 0.75, and no oxide of Hf or Zr could be checked. Other temperatures are nearly unchecked, and the cold values can be much lower still, as Si₃N₄'s was at 100 K.", "at_300_k_w_per_m_k": 0.838, "along_x_y_and_z_at_300_k_w_per_m_k": [0.816, 0.795, 0.903], "by_temperature_w_per_m_k": {"100 K": 0.354, "150 K": 0.523, "200 K": 0.658, "250 K": 0.761, "300 K": 0.838, "400 K": 0.939, "500 K": 0.998, "600 K": 1.04}}, "dielectric_response": {"method": "Perturbation theory in r²SCAN+rVV10 by our DFT code, on a shifted 2×2×2 mesh, with the ions' part from the harmonic modes at Γ. One soft mode can dominate that part in a cell.", "known_error": "These weren't themselves checked against measurements. In 356 oxide cells both constants were a median 2% above those of a method in VASP, whose static constant erred by about 25% against measured oxides. That one was 1.6 to 1.8 times too high for five of nine films with much La or Zr, and only 0.4 to 0.6 of the four highest measured constants, those of Nb₂O₅, SrTa₂O₆, LaLuO₃ and a bismuth borate.", "electronic_dielectric_constant": 3.31, "static_dielectric_constant": 11.5, "mean_born_charges_e": {"Al": 2.94, "Hf": 4.66, "O": -2.03, "Si": 3.39}}, "run_times": ["r²SCAN+rVV10 relaxation, perturbation theory with a field and Allen–Feldman sums in our DFT code (100 atoms): 444 s on 16 vCPUs (AMD EPYC)."]}